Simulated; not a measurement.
{"formula": "Fe5Pt4", "space_group": "I4/mmm", "property": "magnetic moments under pressure", "method": {"name": "r²SCAN, from cells of slightly less and more volume with the shape and atoms relaxed, at 0 K", "program": "dft", "known_error": "In our tests of r²SCAN on three strongly magnetic metals, the net moment's fall with pressure was within 12% of the measured one in two of them, but three times too small in YFe₂, and in 29 crystals whose d ln m/d ln V was 1 or more, another meta-GGA found no magnetic order in half, and typically differed by a factor of two in the rest."}, "notes": ["The values leave out spin–orbit coupling.", "The remaining notes are on the crystal's structure and ground state.", "r²SCAN puts the magnetic metals Cr, Fe and Co too low in energy beside many of their compounds, so one that has been made can seem unstable, most of all where that element is among its competing phases.", "r²SCAN can give a metal moments that are too large, or that the real one lacks, and can choose the wrong order."], "values": {"log_moment_slope_with_log_volume": 0.37, "hydrostatic_bulk_modulus_GPa": 208}, "structure": {"cell": {"a": 8.21, "c": 3.683}, "sites": [["Fe", "2a", 0, 0, 0], ["Fe", "8h", 0.3328, 0.3328, 0], ["Pt", "8i", 0.321, 0, 0]], "relaxed_in": "r²SCAN", "starting_structure": "a calculated one from the Alexandria database"}, "ground_state": {"method": "r²SCAN", "program": "dft", "energy_above_hull_meV_per_atom": 61, "magnetic_order": "ferromagnetic"}, "notes_on_the_results": {"notes": ["With 2% less and more volume (steps of 0.02 in ln V), and the shape and atoms relaxed, in the same magnetic order, the pressure changes by +4.36 and −3.94 GPa, which is a bulk modulus of 208 GPa. Each 1% of volume changes a by 0.36% and c by 0.28%.", "The integral of the spin density's size, which is 2.04 μB per atom, changes by −0.74% when squeezed and by +0.74% when stretched, so d ln m/d ln V is 0.37. The net moment changes by −0.101 and +0.107 μB per formula unit."]}, "run_times": {"this_property": ["r²SCAN relaxation in a fixed cell, 5 runs (9 atoms, 648 k-points, spin-polarised): from 16 s (1 step) to 26 s (3 steps) on 16 vCPUs (AMD EPYC), summing to 1.8 min."]}}